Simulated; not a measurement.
{"formula": "Sc2S3", "space_group": "C2/m", "property": "spin–orbit splittings at the band edges", "method": {"name": "r²SCAN with spin–orbit coupling", "program": "dft", "known_error": "In our tests on 11 semiconductors with no atom heavier than tellurium, r²SCAN's split-off energies were typically 5% under the measured ones (in Carrier and Wei, arXiv:cond-mat/0403409), while its gaps are usually too narrow, and its spin splittings have had only one test against measurement (Sakano et al., arXiv:1205.3005)."}, "notes": ["The bands, and so the gap, were made self-consistent with spin–orbit coupling, with no atom moved.", "The crystal has an inversion, which with time reversal keeps every level twofold, so no band's spins are split.", "Coordinates of k are in the reciprocal axes of the conventional cell.", "The remaining notes are on the crystal's structure and ground state.", "The gap in r²SCAN is typically 20 to 30% too narrow, by our tests."], "structure": {"cell": {"a": 6.404, "b": 11.076, "c": 6.37, "beta": 109.55}, "sites": [["Sc", "2a", 0, 0, 0], ["Sc", "2d", 0, 0.5, 0.5], ["Sc", "4g", 0, 0.3328, 0], ["S", "4i", 0.2622, 0, 0.7556], ["S", "8j", 0.2487, 0.338, 0.7595]], "relaxed_in": "r²SCAN", "starting_structure": "a calculated one from the Materials Project"}, "values": {"r²SCAN_gap_without_the_coupling_eV": 1.31, "r²SCAN_gap_with_the_coupling_eV": 1.29, "valence_top_at": "Γ", "conduction_bottom_at": "zone-boundary point k = (0, 1, 0)", "valence_split_off_energy_eV": 0.098, "valence_spin_splitting_meV": 0, "valence_spin_splitting_coefficient_α_eV_Å": 0, "conduction_spin_splitting_meV": 0, "conduction_spin_splitting_coefficient_α_eV_Å": 0}, "measured": ["Measured on Sc2S3 (Fddd): band gap 2.78 eV.", "Measured on Sc2S3 (Fddd): band gap 2.8 eV."], "ground_state": {"method": "r²SCAN", "program": "dft", "energy_above_hull_meV_per_atom": 0, "magnetic_order": "none"}, "notes_on_the_results": {"notes": ["Without the coupling, the valence edge at Γ has three levels within 44 meV. With it, the second pair of levels there lies 29 meV lower than the first, and the third 118 meV lower. That fits one threefold level which the crystal field has split, with a split-off energy of 98 meV, though the levels' orbitals weren't examined.", "Without the coupling, the conduction edge isn't a threefold level that lies clear of the other bands, so it gets no split-off energy."]}, "run_times": {"this_property": ["r²SCAN+SOC single point with band energies (10 atoms, 36 k-points, with a search for the band edges over many further k-points): 11 s on 16 vCPUs (AMD EPYC)."]}}